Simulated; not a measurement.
{"formula": "Cs3Lu2Cl9", "space_group": "R-3c", "property": "dielectric response", "method": {"name": "r²SCAN perturbation theory for the field, and r²SCAN+rVV10 finite displacements for the vibrations, at 0 K", "program": "dft", "known_error": "In our tests against measurements, in r²SCAN, electronic permittivities of main-group and closed-shell compounds were typically 4% too high (65 crystals), and static ones under 20 were 4% off (85, mostly measured at room temperature)."}, "notes": ["The indices and the reflectance, at normal incidence, hold well below the gap and above the vibrations, and the polarisability is by Clausius and Mossotti's relation.", "Tensors have x along a and y in the plane of a and b, and a Born tensor is that of the atom at its site's listed position, with a row for each direction of the field. An element's sites are numbered in the structure's order.", "The listed frequencies are harmonic, at Γ and transverse, with each degenerate set given once. Stability away from Γ wasn't calculated.", "The remaining notes are on the crystal's structure and ground state.", "The gap of a halide in r²SCAN+rVV10 is typically 25 to 35% too narrow, by our tests."], "values": {"static_permittivity": 6.16, "electronic_permittivity": 2.82, "ionic_permittivity": 3.34, "refractive_index": 1.68, "principal_refractive_indices": [1.679, 1.679, 1.679], "birefringence": 0.0, "reflectance_below_the_gap": 0.064, "electronic_polarisability_Å3_per_formula_unit": 38.4, "static_permittivity_tensor": [[6.09, 0, 0], [0, 6.09, 0], [0, 0, 6.3]], "electronic_permittivity_tensor": [[2.82, 0, 0], [0, 2.82, 0], [0, 0, 2.82]], "born_charges_e": [{"site": "Cs", "mean": 1.36, "tensor": [[1.38, 0, 0], [0, 1.39, 0.02], [0, -0.02, 1.32]]}, {"site": "Lu", "mean": 3.14, "tensor": [[3.06, -0.01, 0], [0.01, 3.06, 0], [0, 0, 3.31]]}, {"site": "Cl1", "mean": -1.17, "tensor": [[-1.36, 0, 0], [0, -0.73, 0], [0, 0, -1.41]]}, {"site": "Cl2", "mean": -1.15, "tensor": [[-1.0, 0.29, 0.19], [0.29, -1.39, -0.36], [0.25, -0.45, -1.06]]}], "infrared_active_frequencies_cm-1": [46, 47, 49, 55, 64, 67, 76, 90, 94, 98, 104, 117, 120, 147, 187, 202, 211, 271, 281, 284], "permittivity_that_each_adds": [0.0, 0.04, 0.04, 0.25, 0.99, 0.12, 0.01, 0.16, 0.04, 0.02, 0.49, 0.05, 0.21, 0.16, 0.0, 0.31, 0.11, 0.26, 0.04, 0.03], "other_optical_frequencies_cm-1": [36, 40, 44, 47, 50, 52, 53, 57, 58, 62, 69, 81, 89, 92, 93, 99, 102, 103, 106, 117, 118, 133, 135, 149, 188, 207, 211, 248, 252, 267, 282, 283, 295, 297], "highest_polar_longitudinal_frequency_cm-1": 298}, "structure": {"cell": {"a": 12.796, "c": 18.019}, "sites": [["Cs", "18e", 0.3387, 0, 0.25], ["Lu", "12c", 0, 0, 0.1491], ["Cl", "18e", 0.8456, 0, 0.25], ["Cl", "36f", 0.0052, 0.1758, 0.4142]], "relaxed_in": "r²SCAN+rVV10", "starting_structure": "a calculated one from the Open Quantum Materials Database"}, "ground_state": {"method": "r²SCAN+rVV10", "program": "dft", "energy_above_hull_meV_per_atom": 0, "magnetic_order": "none"}, "notes_on_the_results": {"notes": ["Of the 3.34 that the ions add to the mean permittivity, 0.99 comes from the vibration at 64 cm⁻¹ (kinetic energy 59% Cs, 23% Lu and 18% Cl), 0.49 from that at 104 cm⁻¹ (83% Cl and 13% Lu) and 0.31 from that at 202 cm⁻¹ (80% Cl and 20% Lu). The lowest vibration that adds 0.1 or more is at 55 cm⁻¹ (65% Cs, 21% Lu and 14% Cl), and adds 0.25. The polar vibrations' mean frequency, weighted by what each adds and taken over inverse squares, is 83 cm⁻¹. That leaves out those under 55 cm⁻¹, which together add only 0.08.", "The lowest optical vibration's kinetic energy is 50% Lu, 27% Cs and 23% Cl, and the highest one's 91% Cl.", "The structure's symmetry forbids piezoelectricity."]}, "run_times": {"this_property": ["r²SCAN+rVV10 finite-difference Γ-point phonons with their ground state (28 atoms, 3×3×3 k-mesh): 2.7 min on 16 vCPUs (AMD EPYC).", "r²SCAN DFPT permittivity and Born charges with their ground state (28 atoms, 3×3×3 k-mesh, further k-points of its own for the field's response): 25 s on 16 vCPUs (AMD EPYC).", "Together these used 50 vCPU-minutes."]}}